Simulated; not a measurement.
{"fragment": "O", "formula": "O", "covered_by": "CHC*, 3 in the cell, or 3.0 a nm²", "face": "Rh(111)", "about": "Part of a network of reactions for the thermal atomic layer deposition of Rh on itself. The slab was cut from the crystal at rev-vdW-DF2's lattice (a = 3.811 Å), and is 6.6 Å thick, with its lowest 50% of atoms held. In rev-vdW-DF2's tests of this slab with Cl, CO and an adatom, a finer k-mesh than the energies' moved an energy of adsorption by up to 0.01 eV (0.6%), a wider cell (where the site was the same) by 0.04 eV (2.1%), and more held layers by 0.06 eV (3.0%), where the percentages are of those energies' mean size. The clean slab has no moment in rev-vdW-DF2, but r²SCAN+rVV10 has a magnetic state that is 3 meV an atom lower, which isn't used.", "method": "Plane-wave PAW DFT in our DFT code. rev-vdW-DF2 made the structures and vibrations, from starts that learned potentials proposed, and r²SCAN+rVV10, optB88-vdW and RPBE are single points on those structures. optB88-vdW is close kin to rev-vdW-DF2, so their agreement shows little. RPBE has no dispersion, so it binds large fragments too weakly, to the slab and to each other. A star marks what is adsorbed. Energies are electronic, with no zero-point energy unless they say so. PET-MAD ran with D3 dispersion. The slab is Rh64, with its lowest 32 atoms held, in a cell of 1.01 nm² by 22.5 Å, with a dipole correction. Its k-mesh is 2×2 shifted for structures and 3×3 shifted for energies, which are extrapolated from a Gaussian smearing of 0.2 eV. Each energy had a search for lower electronic states. rev-vdW-DF2's also tested for a magnet, and the other methods have spin only where it found one. In a bond or a structure the slab's atoms are marked (s) and the layer's (l), and z is from the slab's highest atom under the layer alone. Atoms count as bonded within 1.22 times the sum of their covalent radii plus 0.1 Å, and hollows of different stacking aren't told apart. Wavenumbers are with the slab held still, so by the reduced mass the stretch of a bond to one of its atoms is too low, by up to about half where that atom is much the lighter. The layer is held still too, so the stretch of a heavy atom's bond to one of its light atoms can be several times too low. The layer's copies are spectators, and whatever the equation names is added to them. Every structure has that same count, which stay whole on the slab but are arranged anew, and its energy is taken against the layer alone, as its own search arranged it, which needn't be the lowest way. What is added can squeeze the spectators into the rest of a small cell, which can cost more than on a wide face at this coverage. Only a metal atom that is added, bare or in a complex, may bond to spectators, and not if one of its ligands is their like. Any other bond to one counts as another species, and so as another step. Whether such a layer would form, or last at a process's temperature, isn't tested here.", "the_layer_alone_in_rev-vdW-DF2": {"copies_by_their_bonds": {"C to 3 Rh (×2)": 3}}, "known_errors": ["Against 9 binding energies of H, O and small molecules on Ru, Rh and Ir, derived from measurements, the mean absolute error was 0.33 eV (29% of the mean size) in rev-vdW-DF2, 0.49 (43%) in r²SCAN+rVV10, 0.33 (29%) in optB88-vdW and 0.29 (25%) in RPBE. In rev-vdW-DF2, all of them were too strong. RPBE's error is mostly that of NH₃ and two alkanes, which it binds too weakly or not at all. In rev-vdW-DF2, 7 differences between them of over 0.2 eV (0.61 on average) were 25% off, and 100% had the right sign. So rev-vdW-DF2 missed our pass mark (0.2 eV and 25%, with differences under 50% off and 85% right in sign). Trends between faces are barely tested. No measured case had a halogen, a precursor or a large ligand, or was on Mo or a compound.", "That check is of clean faces. Among spectators only two values were checked, water's binding among O on Ru and CO's barrier to burning among O on Rh (with 0.44 of a layer, against the measured 0.5), and the mean absolute error was 0.18 eV (20% of the mean size) in rev-vdW-DF2, 0.33 (37%) in r²SCAN+rVV10, 0.18 (21%) in optB88-vdW and 0.27 (30%) in RPBE. These are too few for a pass.", "A lower arrangement may exist. A fragment that is no step's reactant has seldom had such a start.", "Of 161 random states and tops on covered faces, a search twice as long from another seed found one lower by over 0.1 eV for 29 (18%), by 1.12 eV at most, and only a higher one for 25. It found one for 1 of the 2 that had none.", "In 14 random cases with no spin in the narrower cells, VASP's r²SCAN+rVV10 gave the saddles' heights over their two ends within 0.008 eV of this program's on average (1.0% of their mean size), and 0.04 eV at worst."], "search": "The learned potential PET-MAD relaxed 72 starts, and then 32 changes to the lowest. Some were set aside, as it bonded to a spectator (3 starts); a spectator broke up (2 starts). Another learned potential relaxed the lowest again. DFT relaxed 5 of the proposed structures.", "reaction": "H2O(g) → O* + H2(g)", "its_energy_eV": {"covered": {"rev-vdW-DF2": 0.39, "r²SCAN+rVV10": 0.35, "optB88-vdW": 0.31, "RPBE": 0.79, "range": "0.48 eV, 104% of their mean size (0.08 eV without RPBE)", "signs": "agree"}, "clean": {"rev-vdW-DF2": 0.21, "r²SCAN+rVV10": 0.17, "optB88-vdW": 0.16, "RPBE": 0.61}}, "rise_from_the_clean_face_eV": {"rev-vdW-DF2": 0.18, "r²SCAN+rVV10": 0.18, "optB88-vdW": 0.15, "RPBE": 0.18, "range": "0.03 eV, 17% of their mean size (0.03 eV without RPBE)", "signs": "agree"}, "in_rev-vdW-DF2": {"bonded": "O to 3 Rh", "bonded_on_the_clean_face": "O to 3 Rh", "bonds_to_the_slab_Å": {"O1–Rh(s)": [1.98, 2.0, 2.03]}, "bader_charge_e": -0.75, "work_function_eV": {"the_layer_alone": 4.79, "with_it": 4.9}, "wavenumbers_cm-1": "335 366 499", "to_the_nearest_spectators_Å": ["O1–C(l) 3.05", "O1–C(l) 4.14", "O1–C(l) 5.38"], "structure_Å": "O1 0.00 0.00 1.23; Rh(s) 0.02 -1.63 0.02; Rh(s) -1.35 0.72 -0.06; Rh(s) 1.30 0.76 -0.06; C(l) -1.66 -2.55 1.53; C(l) -1.39 3.90 1.10; C(l) 5.38 0.10 1.43"}, "run_times": ["a search for a fragment's layers with the learned potential PET-MAD (97 atoms): 1,938 s on 16 vCPUs (AMD EPYC).", "anneals by molecular dynamics, and relaxations with a learned potential, and not DFT (73 atoms): 109 s on one shared H100.", "relaxations with a learned potential, and not DFT, 2 runs (73 to 74 atoms): 1 to 2 s each on one shared H100.", "rev-vdW-DF2 relaxation of a slab in our DFT code, 9 runs (73 to 74 atoms): 49 to 112 s each on 16 vCPUs (AMD EPYC, Intel Xeon).", "rev-vdW-DF2 single point on a slab in our DFT code, with a search for lower electronic states, 4 runs (73 to 74 atoms): 65 to 301 s each on 16 vCPUs (AMD EPYC, Intel Xeon).", "a search for a fragment's poses with the learned potential PET-MAD (65 atoms): 32 s on 16 vCPUs (AMD EPYC).", "a search for a fragment's poses among spectators with the learned potential PET-MAD (74 atoms): 228 s on 16 vCPUs (Intel Xeon).", "r²SCAN+rVV10 single point on a slab in our DFT code, with a search for lower electronic states, 2 runs (73 to 74 atoms): 150 to 230 s each on 16 vCPUs (AMD EPYC, Intel Xeon).", "optB88-vdW single point on a slab in our DFT code, with a search for lower electronic states, 2 runs (73 to 74 atoms): 38 to 165 s each on 16 vCPUs (AMD EPYC, Intel Xeon).", "RPBE single point on a slab in our DFT code, with a search for lower electronic states, 2 runs (73 to 74 atoms): 81 to 113 s each on 16 vCPUs (Intel Xeon).", "rev-vdW-DF2 force constants of an adsorbate by finite differences in our DFT code (74 atoms): 83 s on 16 vCPUs (AMD EPYC)."]}